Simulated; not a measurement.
{"formula": "InPO4", "space_group": "Cmcm", "property": "Bader charges", "method": {"name": "r²SCAN, with Bader's analysis of the density", "program": "our DFT code", "known_error": "In our tests on over 100 crystals, our DFT code's and VASP's mean charges of an element differed by 0.01 e in the median, and by about 0.3 e at most, in perchlorates, where our DFT code's match a calculation with all the electrons."}, "notes": ["A Bader charge is not an oxidation state: in a salt it's usually smaller, and in an alloy it also counts how the atoms share the space.", "Our own script averages the atoms' charges, and gives any maximum of the density on a bond between two like atoms of a non-metal or metalloid to those atoms.", "The remaining notes are on the crystal's structure and ground state.", "The gap in r²SCAN is typically 20 to 30% too narrow, by our tests."], "structure": {"cell": {"a": 5.334, "b": 8.029, "c": 6.813}, "sites": [["In", "4a", 0, 0, 0], ["P", "4c", 0, 0.3528, 0.25], ["O", "8f", 0, 0.2537, 0.0609], ["O", "8g", 0.2389, 0.4666, 0.25]], "relaxed_in": "r²SCAN", "starting_structure": "a measured one from the Crystallography Open Database"}, "values": {"mean_charges_e": {"In": 2.11, "P": 3.88, "O": -1.5}, "mean_basin_volumes_Å3": {"In": 11.5, "P": 2.8, "O": 14.7}}, "ground_state": {"method": "r²SCAN", "program": "our DFT code", "energy_above_hull_meV_per_atom": 0, "magnetic_order": "none"}, "run_times": {"this_property": ["Our DFT code, r²SCAN single point with Bader charges (12 atoms, 288 k-points): 17 s on 4 vCPUs (AMD EPYC)."]}}